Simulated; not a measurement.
{"formula": "AgI", "space_group": "P6_3mc", "property": "relaxed structure and ground state", "method": {"name": "RPBE", "program": "dft", "in_general": "The crystal is relaxed with density functional theory in a plane-wave PAW code, using RPBE, a GGA functional, with spin. DFT starts from a learned potential's guess (PET-MAD or PET-OMat) where that lies near the starting structure, and from the starting structure too where the guess goes far. A few collinear magnetic orders are tried wherever a moment survives, and the relaxation keeps the starting symmetry unless such an order lowers it. All this is at 0 K, for perfectly ordered crystals, without zero-point energy, spin–orbit coupling, a Hubbard U or long-range dispersion forces.", "caveats": ["Spin–orbit coupling, which is left out, may narrow this gap. In our tests on 207 iodides, pooled over methods from PBE and r²SCAN to hybrids and G₀W₀, it took 0.2 eV off the gap in the median, and up to 0.5."]}, "structure": {"cell": {"a": 4.8, "c": 7.858}, "sites": [["Ag", "2b", "1/3", "2/3", 0], ["I", "2b", "1/3", "2/3", 0.3745]], "relaxed_in": "RPBE", "starting_structure": "a measured one from the Crystallography Open Database", "before_relaxation": {"space_group": "P6_3mc", "cell": {"a": 4.59, "c": 7.52}, "sites": [["Ag", "2b", "1/3", "2/3", 0], ["I", "2b", "1/3", "2/3", 0.37]]}}, "values": {"volume_Å3_per_atom": 39.2, "density_g_per_cm3": 4.97, "formation_energy_eV_per_atom": -0.311, "band_gap_eV": 1.56, "least_direct_gap_eV": 1.56, "magnetic_order": "none"}, "measured": ["Measured at an unlisted temperature: a = 4.590 Å and c = 7.520 Å (Helmholz, The Journal of Chemical Physics, 1935; COD 1011025). Cells that old were often given in kX units, and so may be 0.2% too short. The relaxed volume is 14.3% larger. In the measured cell, the relaxed fractional coordinates put every atom within 0.02 Å of its measured place."], "notes_on_the_results": {"notes": ["Relaxed AgI: space group P6_3mc, 4 atoms in the primitive cell, 39.20 Å³ per atom, 4.97 g/cm³", "Neighbours: Ag has 4 I at 2.94 Å [AgI₄ tetrahedron]. I has 4 Ag at 2.94 Å.", "Formation energy: −0.311 eV per atom, from fcc Ag (space group Fm-3m) and solid I₂ (space group Cmce).", "Magnetism: no moments survive from a start with parallel spins.", "Band gap (RPBE): 1.56 eV, direct, at Γ. Spin–orbit coupling, which is left out, may narrow this gap. In our tests on 207 iodides, pooled over methods from PBE and r²SCAN to hybrids and G₀W₀, it took 0.2 eV off the gap in the median, and up to 0.5."]}, "run_times": {"this_calculation": ["The learned potential PET-MAD, first guess at the structure, which DFT may not use (4 atoms): 11 s on 4 vCPUs (AMD EPYC).", "RPBE single point (4 atoms, 75 k-points, spin-polarised): 3 s on 4 vCPUs (AMD EPYC).", "RPBE relaxation, 2 runs (4 atoms): 8 s (320 k-points, 3 steps) and 10 s (75 k-points, 8 steps) on 4 vCPUs (AMD EPYC).", "RPBE single point with band energies, 2 runs (4 atoms, 75 k-points): 4 s (bands at 3 k-points) and 5 s (bands at 60 k-points) on 4 vCPUs.", "Together these used 2.7 vCPU-minutes."]}}